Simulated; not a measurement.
{"formula": "Sr4Cu", "space_group": "I4/m", "property": "relaxed structure and formation energy", "method": {"name": "r²SCAN", "program": "dft", "known_error": "On alloys and other crystals with few anions or none in our tests, it missed measured formation enthalpies by 0.05 eV per atom and volumes by 1.5% on average. Its competing phases and elements may have used any of our builds. Put on one zero, their energies agreed within 0.13 meV per atom in nine of ten, but about one magnetic run in fifty ended in another state."}, "notes": ["A learned potential took the relaxation's first steps, and DFT finished it. No distortion of lower symmetry was looked for, except any that an order of spins or orbitals brings, so the crystal may be unstable against one.", "The hull is built from a list of measured and predicted phases of these elements, in the same method. Most of those were relaxed by a learned potential and then loosely by DFT, which in a few left the potential's cell as it was.", "In our tests the cohesive energies of 22 transition metals missed by 0.4 eV per atom on average, and a compound carries its elements' errors in proportion.", "The states at the Fermi level are averaged over about 0.1 eV.", "The formation energy is relative to fcc Sr (ferromagnetic in r²SCAN, unlike the real metal; the moments lower that metal by about 8 meV per Sr atom) and fcc Cu."], "caution": "Some of these results are doubtful; see the notes after them.", "structure": {"cell": {"a": 10.394, "c": 4.007}, "sites": [["Sr", "8h", 0.2505, 0.4383, 0], ["Cu", "2a", 0, 0, 0]], "relaxed_in": "r²SCAN", "before_relaxation": {"source": "a calculated one from the Alexandria database", "space_group": "I4/m", "cell": {"a": 10.348, "c": 3.989}, "sites": [["Sr", "8h", 0.2472, 0.4347, 0], ["Cu", "2a", 0, 0, 0]]}}, "values": {"formation_energy_eV_per_atom": 0.07, "energy_above_hull_meV_per_atom": 100, "cohesive_energy_eV_per_atom": 2.15, "band_gap_eV": 0.0, "states_at_fermi_level_per_eV_per_atom": 0.88, "unenhanced_sommerfeld_coefficient_mJ_per_K2_per_mol_of_atoms": 2.08, "density_g_per_cm3": 3.18, "volume_Å3_per_atom": 43.29, "magnetic_order": "ferromagnetic", "kind_of_order_is_decided_in_this_method": false, "net_moment_μB_per_formula_unit": 0.23, "dimensions_of_bonding": 3, "is_polar": false, "nearest_neighbours_Å": {"Sr–Cu": 3.34}, "neighbours": {"Sr": "2 Cu at 3.34 Å (74° apart) and 10 Sr at 3.78 to 4.40 Å [distorted anticuboctahedron]", "Cu": "8 Sr at 3.34 Å [cube]"}, "lowest_mixture_of_other_formulas": [{"formula": "Sr", "share_of_atoms": 0.6}, {"formula": "SrCu", "space_group": "P6_3/mmc", "share_of_atoms": 0.4, "formation_energy_eV_per_atom": -0.076, "structure_is_from": "the Materials Project"}], "energy_above_that_mixture_meV_per_atom": 100}, "notes_on_the_results": {"notes": ["Another structure of this formula, one from Alexandria in space group Pm-3m, lies 53 meV per atom below the crystal. That structure has a formation energy of 0.017 eV per atom and 46.9 Å³ per atom, and is listed with 5 atoms in its primitive cell. On its own mesh of k-points, that structure's gap is zero in r²SCAN.", "The magnetic order is undecided, since no order with opposed spins was tried. DFT often gives a metal weak moments that the real one lacks, so this one's may not be real."]}, "run_times": {"relaxation_and_ground_state": ["The learned potential PET-MAD, first guess at the structure, which DFT may not use (5 atoms): 12 s on 4 vCPUs (AMD EPYC).", "r²SCAN single point, 4 runs (5 atoms): from 7 s (160 k-points, light settings) to 24 s (160 k-points, spin-polarised, light settings) on 4 vCPUs (Intel Xeon), summing to 64 s.", "r²SCAN relaxation, 3 runs (5 atoms, 5 steps): from 17 s (648 k-points) to 68 s (648 k-points, spin-polarised) on 16 vCPUs (Intel Xeon), summing to 1.9 min.", "r²SCAN single point with band energies (5 atoms, 648 k-points, bands at 166 k-points, spin-polarised): 52 s on 16 vCPUs (Intel Xeon).", "Together these used 50 vCPU-minutes."]}}